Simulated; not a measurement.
{"formula": "Cs2PbF5", "space_group": "Immm", "property": "Bader charges", "method": {"name": "r²SCAN, with Bader's analysis of the density", "program": "our DFT code", "known_error": "In our tests on over 100 crystals, our DFT code's and VASP's mean charges of an element differed by 0.01 e in the median, and by about 0.3 e at most, in perchlorates, where our DFT code's match a calculation with all the electrons."}, "notes": ["Sites are numbered by element in the order of the structure's list, and are given only where an element's atoms differ by 0.05 e or more.", "A Bader charge is not an oxidation state: in a salt it's usually smaller, and in an alloy it also counts how the atoms share the space.", "Our own script averages the atoms' charges, and gives any maximum of the density on a bond between two like atoms of a non-metal or metalloid to those atoms.", "Electrons between the atoms, as in an electride, count as an atom's unless the density has a maximum there.", "The values leave out spin–orbit coupling."], "caution": "The crystal's structure or ground state is in some doubt; see the notes after the results.", "structure": {"cell": {"a": 4.536, "b": 6.771, "c": 12.739}, "sites": [["Cs", "4i", 0, 0, 0.33], ["Pb", "2a", 0, 0, 0], ["F", "2b", 0, 0.5, 0.5], ["F", "8l", 0, 0.2282, 0.1261]], "relaxed_in": "r²SCAN", "starting_structure": "a calculated one from the Alexandria database"}, "values": {"mean_charges_e": {"Cs": 0.92, "Pb": 1.99, "F": -0.77}, "charges_of_unlike_sites_e": {"F1": -0.73, "F2": -0.78}, "mean_basin_volumes_Å3": {"Cs": 37.7, "Pb": 17.4, "F": 18.4}}, "ground_state": {"method": "r²SCAN", "program": "our DFT code", "energy_above_hull_meV_per_atom": 71, "magnetic_order": "none"}, "notes_on_the_results": {"notes": ["The basins leave out 6% of the cell, where the density is under 0.001 electrons per bohr³.", "The remaining notes are on the crystal's structure and ground state.", "In our runs, under 1% of the halogen-rich crystals that began from a measured structure were metals without moments. So the real crystal may distort, split its valences or take moments, and have a gap, though HSE06 seldom opened one in such a metal's own structure."]}, "run_times": {"this_property": ["Our DFT code, r²SCAN single point with Bader charges (8 atoms, 480 k-points): 21 s on 4 vCPUs (Intel Xeon)."]}}